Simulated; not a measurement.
{"formula": "TiV6Cr2", "space_group": "C2/m", "property": "magnetic moments under pressure", "method": {"name": "r²SCAN, from cells of slightly less and more volume with the shape and atoms relaxed, at 0 K", "program": "dft", "known_error": "In our tests of r²SCAN on three strongly magnetic metals, the net moment's fall with pressure was within 12% of the measured one in two of them, but three times too small in YFe₂, and in 29 crystals whose d ln m/d ln V was 1 or more, another meta-GGA found no magnetic order in half, and typically differed by a factor of two in the rest."}, "notes": ["The remaining notes are on the crystal's structure and ground state.", "r²SCAN puts the magnetic metals Cr, Fe and Co too low in energy beside many of their compounds, so one that has been made can seem unstable, most of all where that element is among its competing phases."], "caution": "Some of these results are doubtful; see the notes after them.", "structure": {"cell": {"a": 9.454, "b": 2.958, "c": 9.019, "beta": 108.12}, "sites": [["Ti", "2a", 0, 0, 0], ["V", "4i", 0.0078, 0, 0.3331], ["V", "4i", 0.3226, 0, 0.1205], ["V", "4i", 0.3324, 0, 0.4397], ["Cr", "4i", 0.3276, 0, 0.7691]], "relaxed_in": "r²SCAN", "starting_structure": "a calculated one from the Alexandria database"}, "values": {"log_moment_slope_with_log_volume": 17.4, "hydrostatic_bulk_modulus_GPa": 122}, "ground_state": {"method": "r²SCAN", "program": "dft", "energy_above_hull_meV_per_atom": 45, "magnetic_order": "ferrimagnetic", "kind_of_order_is_decided_in_this_method": false}, "notes_on_the_results": {"notes": ["With 2% less and more volume (steps of 0.02 in ln V), and the shape and atoms relaxed, in the same magnetic order, the pressure changes by +2.50 and −2.38 GPa, which is a bulk modulus of 122 GPa. Each 1% of volume changes a by 0.23%, b by 0.38% and c by 0.24%, and the angles too.", "The integral of the spin density's size, which is 0.66 μB per atom, changes by −40.83% when squeezed and by +28.78% when stretched, so d ln m/d ln V is 17.40. The net moment changes by −0.705 and +0.453 μB per formula unit.", "Its elastic constants didn't settle whether the structure is mechanically stable, and these results are for it with its symmetry kept.", "The remaining notes are on the crystal's structure and ground state.", "The magnetic order is undecided, since the lowest states are too close to rank with confidence. DFT often gives a metal weak moments that the real one lacks, so this one's may not be real."]}, "run_times": {"this_property": ["r²SCAN relaxation in a fixed cell, 11 runs (9 atoms, 800 k-points, spin-polarised): from 56 s (4 steps) to 89 s (5 steps) on 16 vCPUs (AMD EPYC), summing to 14 min."]}}